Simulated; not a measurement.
{"formula": "LaCuAgSn2", "space_group": "I-4m2", "property": "relaxed structure and formation energy", "method": {"name": "r²SCAN", "program": "dft", "known_error": "On alloys and other crystals with few anions or none in our tests, it missed measured formation enthalpies by 0.05 eV per atom and volumes by 1.5% on average. Its competing phases and elements may have used any of our builds. Put on one zero, their energies agreed within 0.13 meV per atom in nine of ten, but about one magnetic run in fifty ended in another state."}, "notes": ["A learned potential took the relaxation's first steps, and DFT finished it. No distortion of lower symmetry was looked for, except any that an order of spins or orbitals brings, so the crystal may be unstable against one.", "The values with spin–orbit coupling rest on a further run, with no atom moved. All the others leave it out.", "The hull is built from a list of measured and predicted phases of these elements, in the same method. Most of those were relaxed by a learned potential and then loosely by DFT, which in a few left the potential's cell as it was.", "In our tests the cohesive energies of 22 transition metals missed by 0.4 eV per atom on average, and a compound carries its elements' errors in proportion.", "The states at the Fermi level are averaged over about 0.1 eV.", "The formation energy is relative to double hcp La, fcc Cu, fcc Ag and grey Sn.", "Our list of phases has no other structure of this formula, so none was compared.", "r²SCAN puts grey tin, the reference for Sn, about 0.1 eV per atom too far below white tin, the metal (against the real difference in Mehl et al., arXiv:2010.07168). So a metal's formation energy can be about 0.1 eV too high for each Sn atom, as our fit to measured intermetallics also finds, with a wide scatter. That changes its energy above the hull only where elemental Sn is a competing phase."], "structure": {"cell": {"a": 4.523, "c": 11.385}, "sites": [["La", "2a", 0, 0, 0], ["Cu", "2c", 0, 0.5, 0.25], ["Ag", "2d", 0, 0.5, 0.75], ["Sn", "4e", 0, 0, 0.377]], "relaxed_in": "r²SCAN", "before_relaxation": {"source": "a calculated one from the Alexandria database", "space_group": "I-4m2", "cell": {"a": 4.55, "c": 11.472}, "sites": [["La", "2a", 0, 0, 0], ["Cu", "2c", 0, 0.5, 0.25], ["Ag", "2d", 0, 0.5, 0.75], ["Sn", "4e", 0, 0, 0.377]]}}, "values": {"formation_energy_eV_per_atom": -0.448, "energy_above_hull_meV_per_atom": 39, "cohesive_energy_eV_per_atom": 3.89, "band_gap_eV": 0.0, "states_at_fermi_level_per_eV_per_atom": 0.28, "unenhanced_sommerfeld_coefficient_mJ_per_K2_per_mol_of_atoms": 0.66, "density_g_per_cm3": 7.81, "volume_Å3_per_atom": 23.29, "magnetic_order": "none", "formation_energy_with_spin_orbit_eV_per_atom": -0.45, "band_gap_with_spin_orbit_eV": 0.0, "states_at_fermi_level_with_spin_orbit_per_eV_per_atom": 0.28, "dimensions_of_bonding": 3, "is_polar": false, "nearest_neighbours_Å": {"Ag–Sn": 2.68, "Cu–Sn": 2.68, "La–Sn": 3.49}, "neighbours": {"La": "8 Sn at 3.49 Å, 4 Cu at 3.64 Å and 4 Ag at 3.64 Å", "Cu": "4 Sn at 2.68 Å, 4 Ag at 3.20 Å and 4 La at 3.64 Å", "Ag": "4 Sn at 2.68 Å, 4 Cu at 3.20 Å and 4 La at 3.64 Å", "Sn": "2 Cu at 2.68 Å, 2 Ag at 2.68 Å, 1 Sn at 2.80 Å and 4 La at 3.49 Å"}, "lowest_mixture_of_other_formulas": [{"formula": "LaAg2Sn2", "space_group": "I4/mmm", "share_of_atoms": 0.5, "formation_energy_eV_per_atom": -0.475, "structure_is_by_analogy": true}, {"formula": "LaCu2Sn2", "space_group": "P4/nmm", "share_of_atoms": 0.5, "formation_energy_eV_per_atom": -0.501, "structure_is_from": "the Materials Project"}], "energy_above_that_mixture_meV_per_atom": 39}, "notes_on_the_results": {"notes": ["No lower state came from starting with parallel or opposed spins."]}, "run_times": {"relaxation_and_ground_state": ["The learned potential PET-MAD, first guess at the structure, which DFT may not use (5 atoms): 12 s on 4 vCPUs (AMD EPYC).", "r²SCAN single point, 9 runs: from 9 s (5 atoms, 75 k-points, spin-polarised) to 28 s (10 atoms, 128 k-points, spin-polarised, light settings) on 4 vCPUs (AMD EPYC), summing to 2.2 min.", "r²SCAN single point (10 atoms, 144 k-points, spin-polarised, light settings): 15 s on 16 vCPUs (AMD EPYC).", "r²SCAN relaxation (5 atoms, 400 k-points, 5 steps): 17 s on 4 vCPUs (AMD EPYC).", "r²SCAN single point with band energies (5 atoms, 400 k-points, bands at 172 k-points): 27 s on 4 vCPUs (AMD EPYC).", "r²SCAN single point with density of states (5 atoms, 147 k-points, 1,176-point k-mesh for the density of states): 14 s on 4 vCPUs (AMD EPYC).", "r²SCAN+SOC single point with density of states (5 atoms, 147 k-points, 1,176-point k-mesh for the density of states): 14 s on 16 vCPUs (AMD EPYC).", "Together these used 21 vCPU-minutes."]}}